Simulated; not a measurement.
{"material": "monolayer α-In₂Se₃ (tetrahedral In down) on Sn(101)", "family": "contacts to monolayer semiconductors", "design": {"channel": "tetra-down-In2Se3", "contact": "Sn", "face": "(101)"}, "system": "monolayer α-In₂Se₃ (tetrahedral In down) on Sn(101)", "channel": "α-In₂Se₃ (tetrahedral In down)", "contact": "Sn", "contact_structure": "white tin", "contact_face": "(101)", "method": "One unstrained sheet on a slab of the contact, relaxed in r²SCAN+rVV10 by our DFT code, with 0.1 eV of Gaussian smearing, from a structure that the learned potential PET-MAD had chosen and relaxed. The free sheet's HSE06 band edges, with spin–orbit shifts from r²SCAN in VASP, are placed by the electrostatic potential at the sheet's innermost atoms. The values are the cells' weighted mean.", "check_against_measurements": {"summary": "Against published spectra of 18 monolayers on clean conductors (such as those of Bruix et al.), hole barriers were 0.20 eV off (root mean square, and 0.64 at worst), and the change from one channel to another 0.13 eV off, while three monolayer transistors' electron barriers (Xing et al. and Liu et al.) were 0.16 to 0.63 eV under the calculated ones. The change from one contact to another is much less sure: in those spectra it was 0.23 eV off, no better than predicting no change (0.20), and in devices, mostly of thicker flakes that were calculated as one sheet, it was 0.34 eV off against 0.42, a gain that rests on one laboratory's series, with only 5 of 14 large calculated changes measured at half their size or more. One more measured contact gave no result, as its relaxation didn't settle. A later comparison, with one spectrum each of MoSSe, WSSe, PtTe₂, phosphorene, arsenene and PbI₂ (such as that of Sakano et al.), was worse: their hole barriers were 0.38 eV off (0.73 for phosphorene), and a change of channel 0.41 eV, against 0.73 for predicting none. Beyond those, only the dichalcogenides of Mo and W, PtSe₂, InSe and GaSe were compared. The other properties, the metallic compounds and most of the other contacts weren't.", "properties": {"electron barrier": {"bar": "missed, with an error of 0.23 eV in a change of contact in spectra, against 0.20 for predicting no change, though it met the bar in devices and, over all the spectra, for a change of channel", "least_change_taken_as_resolved": "0.45 eV"}, "hole barrier": {"bar": "missed, with an error of 0.23 eV in a change of contact in spectra, against 0.20 for predicting no change, though it met the bar in devices and, over all the spectra, for a change of channel", "least_change_taken_as_resolved": "0.45 eV"}}, "failed": {"a barrier's change between two contacts, against spectra": "an error in a change of 0.23 eV, against a bar of 0.40 and 0.20 for predicting no change, though it beat that against devices"}}, "limits": "This is an ideal, clean and static contact to an undoped sheet, unlike a metal that is evaporated straight onto one. The free sheet's edges are moved rigidly, which leaves out the contact's screening of the gap and the mixing of their states. Barriers read from transistors can be far lower. Only pure Fe, Co and Ni have spin, and no charge density wave is looked for, though a contact's free top layer can relax into one. The sheet can shift one thin slab's work function by up to about 0.3 eV.", "notes": ["its edges are moved with the potential at its middle, so once carriers enter a band that lies on one side, the barriers can be off by about 0.3 eV"], "definitions": "The electron barrier is the sheet's conduction edge less the Fermi level, and the hole barrier the Fermi level less its valence edge. The spacing is between the two facing planes of atoms. The work of separation parts the two without letting either relax.", "free_sheet": {"structure": "α", "lattice_A": [4.028, 4.028], "ionisation_energy_eV": 5.498, "electron_affinity_eV": 3.96}, "values": {"electron_barrier_eV": 0.324, "hole_barrier_eV": 1.213, "work_function_of_slab_underside_eV": 4.303, "vacuum_level_change_on_adding_sheet_eV": 1.353, "rigid_work_of_separation_J_per_m2": 0.293, "spacing_between_outer_planes_A": 3.203}, "cells": [{"contact_thickness": "8 planes", "contact_strains": [0.025, -0.0322], "area_A2": 154.55, "weight": 0.5, "values": {"electron_barrier_eV": 0.315, "hole_barrier_eV": 1.223, "work_function_of_slab_underside_eV": 4.331, "vacuum_level_change_on_adding_sheet_eV": 1.316, "rigid_work_of_separation_J_per_m2": 0.293, "spacing_between_outer_planes_A": 3.203}, "largest_force_eV_per_A": 0.021, "structure_from_learned_potential": {"cell_A": [[-10.07, -3.488, 0.0], [4.028, -13.953, 0.0], [0.0, 0.0, 32.926]], "symbols": ["Se", "In", "Se", "In", "Se", "Se", "In", "Se", "In", "Se", "Se", "In", "Se", "In", "Se", "Se", "In", "Se", "In", "Se", "Se", "In", "Se", "In", "Se", "Se", "In", "Se", "In", "Se", "Se", "In", "Se", "In", "Se", "Se", "In", "Se", "In", "Se", "Se", "In", "Se", "In", "Se", "Se", "In", "Se", "In", "Se", "Se", "In", "Se", "In", "Se", "Sn", "Sn", "Sn", "Sn", "Sn", "Sn", "Sn", "Sn", "Sn", "Sn", "Sn", "Sn", "Sn", "Sn", "Sn", "Sn", "Sn", "Sn", "Sn", "Sn", "Sn", "Sn", "Sn", "Sn", "Sn", "Sn", "Sn", "Sn", "Sn", "Sn", "Sn", "Sn", "Sn", "Sn", "Sn", "Sn", "Sn", "Sn", "Sn", "Sn", "Sn", "Sn", "Sn", "Sn", "Sn", "Sn", "Sn", "Sn", "Sn", "Sn", "Sn", "Sn", "Sn", "Sn", "Sn", "Sn", "Sn", "Sn", "Sn", "Sn", "Sn", "Sn", "Sn", "Sn"], "positions_A": [[-8.557, -29.524, 19.147], [-8.552, -27.208, 20.409], [-8.546, -27.195, 22.913], [-6.535, -28.367, 24.613], [-8.545, -29.53, 25.917], [-10.576, -26.037, 19.176], [-10.559, -23.71, 20.426], [-10.563, -23.71, 22.926], [-8.548, -24.878, 24.614], [-10.558, -26.042, 25.921], [-12.582, -22.55, 19.184], [-12.584, -20.214, 20.425], [-12.576, -20.217, 22.927], [-10.561, -21.389, 24.621], [-12.576, -22.553, 25.922], [-4.518, -29.528, 19.15], [-4.552, -27.211, 20.42], [-4.52, -27.2, 22.923], [-2.507, -28.372, 24.627], [-4.526, -29.533, 25.918], [-6.544, -26.052, 19.131], [-6.544, -23.732, 20.401], [-6.527, -23.713, 22.907], [-4.526, -24.879, 24.627], [-6.538, -26.044, 25.918], [-8.553, -22.557, 19.157], [-8.564, -20.229, 20.413], [-8.549, -20.224, 22.917], [-6.536, -21.39, 24.615], [-8.546, -22.555, 25.916], [-10.573, -19.064, 19.145], [-10.572, -16.741, 20.398], [-10.559, -16.731, 22.905], [-8.55, -17.904, 24.616], [-10.562, -19.063, 25.919], [-2.514, -26.037, 19.2], [-2.526, -23.694, 20.435], [-2.509, -23.712, 22.936], [-0.49, -24.88, 24.624], [-2.507, -26.044, 25.919], [-4.526, -22.559, 19.142], [-4.54, -20.24, 20.417], [-4.52, -20.225, 22.921], [-2.51, -21.393, 24.631], [-4.528, -22.554, 25.924], [-6.546, -19.067, 19.163], [-6.54, -16.739, 20.423], [-6.53, -16.736, 22.928], [-4.523, -17.901, 24.629], [-6.537, -19.068, 25.92], [-4.527, -15.578, 19.153], [-4.509, -13.261, 20.419], [-4.52, -13.244, 22.922], [-2.507, -14.413, 24.618], [-4.518, -15.575, 25.926], [-6.662, -6.107, 15.953], [-3.379, -3.058, 16.009], [-0.105, -0.002, 15.995], [-6.412, -11.786, 15.919], [-3.108, -8.732, 15.97], [0.122, -5.66, 15.915], [-2.856, -14.416, 16.026], [0.378, -11.363, 15.928], [-2.458, -11.555, 15.284], [0.825, -8.483, 15.313], [-5.949, -8.917, 15.297], [-6.204, -3.249, 15.269], [1.095, -14.165, 15.279], [-5.69, -14.586, 15.287], [-2.718, -5.863, 15.281], [0.577, -2.791, 15.28], [-5.005, -6.004, 13.311], [-1.733, -2.952, 13.311], [-8.53, -3.388, 13.311], [-4.754, -11.673, 13.311], [-1.481, -8.621, 13.311], [-8.278, -9.057, 13.311], [-1.229, -14.289, 13.311], [2.043, -11.237, 13.311], [-0.97, -11.43, 12.554], [2.303, -8.378, 12.554], [-4.494, -8.814, 12.554], [-4.746, -3.146, 12.554], [2.555, -14.046, 12.554], [-4.242, -14.482, 12.554], [-1.222, -5.762, 12.554], [-8.018, -6.198, 12.554], [-3.466, -5.905, 10.386], [-0.193, -2.852, 10.386], [-6.99, -3.288, 10.386], [-3.214, -11.573, 10.386], [0.059, -8.521, 10.386], [-6.738, -8.957, 10.386], [0.31, -14.189, 10.386], [-6.486, -14.625, 10.386], [0.57, -11.33, 9.66], [-6.227, -11.766, 9.66], [-2.954, -8.714, 9.66], [-3.206, -3.046, 9.66], [-10.003, -3.482, 9.66], [-2.703, -14.383, 9.66], [0.318, -5.662, 9.66], [-6.479, -6.098, 9.66], [-1.926, -5.805, 7.643], [-8.723, -6.241, 7.643], [-5.45, -3.189, 7.643], [-1.674, -11.473, 7.643], [1.598, -8.421, 7.643], [-5.198, -8.857, 7.643], [1.85, -14.089, 7.643], [-4.947, -14.525, 7.643], [2.11, -11.231, 7.0], [-4.687, -11.667, 7.0], [-1.414, -8.614, 7.0], [-1.666, -2.946, 7.0], [-8.463, -3.382, 7.0], [-1.163, -14.283, 7.0], [-8.212, -9.05, 7.0], [-4.939, -5.998, 7.0]]}, "structure_after_dft": {"cell_A": [[-10.07, -3.488, 0.0], [4.028, -13.953, 0.0], [0.0, 0.0, 32.926]], "symbols": ["Se", "In", "Se", "In", "Se", "Se", "In", "Se", "In", "Se", "Se", "In", "Se", "In", "Se", "Se", "In", "Se", "In", "Se", "Se", "In", "Se", "In", "Se", "Se", "In", "Se", "In", "Se", "Se", "In", "Se", "In", "Se", "Se", "In", "Se", "In", "Se", "Se", "In", "Se", "In", "Se", "Se", "In", "Se", "In", "Se", "Se", "In", "Se", "In", "Se", "Sn", "Sn", "Sn", "Sn", "Sn", "Sn", "Sn", "Sn", "Sn", "Sn", "Sn", "Sn", "Sn", "Sn", "Sn", "Sn", "Sn", "Sn", "Sn", "Sn", "Sn", "Sn", "Sn", "Sn", "Sn", "Sn", "Sn", "Sn", "Sn", "Sn", "Sn", "Sn", "Sn", "Sn", "Sn", "Sn", "Sn", "Sn", "Sn", "Sn", "Sn", "Sn", "Sn", "Sn", "Sn", "Sn", "Sn", "Sn", "Sn", "Sn", "Sn", "Sn", "Sn", "Sn", "Sn", "Sn", "Sn", "Sn", "Sn", "Sn", "Sn", "Sn", "Sn", "Sn"], "positions_A": [[-8.558, -29.523, 19.147], [-8.55, -27.203, 20.402], [-8.553, -27.199, 22.912], [-6.532, -28.362, 24.588], [-8.539, -29.526, 25.914], [-10.58, -26.034, 19.177], [-10.566, -23.709, 20.424], [-10.57, -23.713, 22.931], [-8.546, -24.874, 24.588], [-10.553, -26.037, 25.921], [-12.588, -22.541, 19.189], [-12.583, -20.2, 20.422], [-12.577, -20.222, 22.932], [-10.557, -21.388, 24.612], [-12.575, -22.55, 25.922], [-4.514, -29.529, 19.154], [-4.554, -27.205, 20.41], [-4.521, -27.208, 22.92], [-2.504, -28.371, 24.616], [-4.526, -29.527, 25.917], [-6.547, -26.047, 19.12], [-6.548, -23.727, 20.388], [-6.53, -23.716, 22.9], [-4.523, -24.877, 24.606], [-6.538, -26.039, 25.909], [-8.564, -22.554, 19.153], [-8.565, -20.226, 20.41], [-8.557, -20.228, 22.922], [-6.532, -21.385, 24.591], [-8.539, -22.554, 25.911], [-10.572, -19.057, 19.148], [-10.569, -16.733, 20.399], [-10.561, -16.734, 22.91], [-8.546, -17.901, 24.608], [-10.561, -19.059, 25.919], [-2.51, -26.037, 19.204], [-2.525, -23.697, 20.436], [-2.51, -23.72, 22.943], [-0.49, -24.877, 24.618], [-2.509, -26.042, 25.921], [-4.524, -22.556, 19.144], [-4.543, -20.234, 20.412], [-4.519, -20.228, 22.922], [-2.507, -21.393, 24.62], [-4.528, -22.551, 25.919], [-6.548, -19.07, 19.156], [-6.532, -16.745, 20.423], [-6.532, -16.747, 22.935], [-4.523, -17.898, 24.618], [-6.536, -19.068, 25.922], [-4.527, -15.578, 19.156], [-4.505, -13.26, 20.42], [-4.521, -13.252, 22.93], [-2.506, -14.412, 24.602], [-4.516, -15.572, 25.929], [-6.657, -6.109, 15.912], [-3.346, -3.064, 15.977], [-0.083, 0.027, 15.972], [-6.414, -11.773, 15.899], [-3.066, -8.739, 16.005], [0.122, -5.656, 15.906], [-2.812, -14.402, 16.061], [0.381, -11.346, 15.914], [-2.444, -11.56, 15.292], [0.831, -8.476, 15.324], [-5.902, -8.913, 15.308], [-6.184, -3.237, 15.296], [1.114, -14.157, 15.308], [-5.637, -14.566, 15.3], [-2.708, -5.886, 15.301], [0.578, -2.785, 15.309], [-5.005, -6.004, 13.31], [-1.733, -2.952, 13.31], [-8.53, -3.388, 13.31], [-4.754, -11.673, 13.31], [-1.481, -8.621, 13.31], [-8.278, -9.057, 13.31], [-1.229, -14.289, 13.31], [2.043, -11.237, 13.31], [-0.97, -11.43, 12.549], [2.303, -8.378, 12.549], [-4.494, -8.814, 12.549], [-4.746, -3.146, 12.549], [2.555, -14.046, 12.549], [-4.242, -14.482, 12.549], [-1.222, -5.762, 12.549], [-8.018, -6.198, 12.549], [-3.466, -5.905, 10.436], [-0.193, -2.852, 10.436], [-6.99, -3.288, 10.436], [-3.214, -11.573, 10.436], [0.059, -8.521, 10.436], [-6.738, -8.957, 10.436], [0.31, -14.189, 10.436], [-6.486, -14.625, 10.436], [0.57, -11.33, 9.655], [-6.227, -11.766, 9.655], [-2.954, -8.714, 9.655], [-3.206, -3.046, 9.655], [-10.003, -3.482, 9.655], [-2.703, -14.383, 9.655], [0.318, -5.662, 9.655], [-6.479, -6.098, 9.655], [-1.926, -5.805, 7.65], [-8.723, -6.241, 7.65], [-5.45, -3.189, 7.65], [-1.674, -11.473, 7.65], [1.598, -8.421, 7.65], [-5.198, -8.857, 7.65], [1.85, -14.089, 7.65], [-4.947, -14.525, 7.65], [2.11, -11.231, 6.99], [-4.687, -11.667, 6.99], [-1.414, -8.614, 6.99], [-1.666, -2.946, 6.99], [-8.463, -3.382, 6.99], [-1.163, -14.283, 6.99], [-8.212, -9.05, 6.99], [-4.939, -5.998, 6.99]]}}, {"contact_thickness": "10 planes", "contact_strains": [0.025, -0.0322], "area_A2": 154.55, "weight": 0.5, "values": {"electron_barrier_eV": 0.334, "hole_barrier_eV": 1.203, "work_function_of_slab_underside_eV": 4.275, "vacuum_level_change_on_adding_sheet_eV": 1.39, "rigid_work_of_separation_J_per_m2": 0.292, "spacing_between_outer_planes_A": 3.203}, "largest_force_eV_per_A": 0.04, "structure_from_learned_potential": {"cell_A": [[-10.07, -3.488, 0.0], [4.028, -13.953, 0.0], [0.0, 0.0, 35.724]], "symbols": ["Se", "In", "Se", "In", "Se", "Se", "In", "Se", "In", "Se", "Se", "In", "Se", "In", "Se", "Se", "In", "Se", "In", "Se", "Se", "In", "Se", "In", "Se", "Se", "In", "Se", "In", "Se", "Se", "In", "Se", "In", "Se", "Se", "In", "Se", "In", "Se", "Se", "In", "Se", "In", "Se", "Se", "In", "Se", "In", "Se", "Se", "In", "Se", "In", "Se", "Sn", "Sn", "Sn", "Sn", "Sn", "Sn", "Sn", "Sn", "Sn", "Sn", "Sn", "Sn", "Sn", "Sn", "Sn", "Sn", "Sn", "Sn", "Sn", "Sn", "Sn", "Sn", "Sn", "Sn", "Sn", "Sn", "Sn", "Sn", "Sn", "Sn", "Sn", "Sn", "Sn", "Sn", "Sn", "Sn", "Sn", "Sn", "Sn", "Sn", "Sn", "Sn", "Sn", "Sn", "Sn", "Sn", "Sn", "Sn", "Sn", "Sn", "Sn", "Sn", "Sn", "Sn", "Sn", "Sn", "Sn", "Sn", "Sn", "Sn", "Sn", "Sn", "Sn", "Sn", "Sn", "Sn", "Sn", "Sn", "Sn", "Sn", "Sn", "Sn", "Sn", "Sn", "Sn", "Sn", "Sn", "Sn", "Sn", "Sn"], "positions_A": [[-10.674, -18.952, 21.935], [-10.68, -16.63, 23.194], [-10.664, -16.615, 25.699], [-8.655, -17.787, 27.415], [-10.668, -18.945, 28.716], [-12.689, -15.456, 21.937], [-12.686, -13.139, 23.202], [-12.678, -13.125, 25.707], [-10.667, -14.296, 27.409], [-12.676, -15.46, 28.712], [-14.708, -11.968, 21.962], [-14.694, -9.641, 23.217], [-14.697, -9.64, 25.719], [-12.68, -10.808, 27.407], [-14.69, -11.971, 28.717], [-6.652, -18.948, 21.963], [-6.641, -16.619, 23.221], [-6.633, -16.619, 25.726], [-4.627, -17.783, 27.428], [-6.642, -18.949, 28.72], [-8.652, -15.458, 21.952], [-8.691, -13.14, 23.226], [-8.654, -13.132, 25.726], [-6.64, -14.303, 27.428], [-8.659, -15.463, 28.716], [-10.674, -11.983, 21.925], [-10.679, -9.666, 23.202], [-10.659, -9.644, 25.706], [-8.659, -10.809, 27.428], [-10.674, -11.973, 28.716], [-12.684, -8.487, 21.954], [-12.699, -6.159, 23.214], [-12.681, -6.154, 25.72], [-10.668, -7.32, 27.416], [-12.68, -8.486, 28.713], [-4.632, -15.454, 21.946], [-4.61, -13.142, 23.218], [-4.623, -13.126, 25.72], [-2.611, -14.296, 27.412], [-4.621, -15.457, 28.724], [-6.651, -11.967, 22.007], [-6.655, -9.618, 23.234], [-6.641, -9.64, 25.734], [-4.622, -10.808, 27.421], [-6.638, -11.974, 28.718], [-8.661, -8.485, 21.945], [-8.673, -6.167, 23.22], [-8.654, -6.153, 25.723], [-6.642, -7.324, 27.427], [-8.659, -8.483, 28.724], [-6.651, -4.99, 21.981], [-6.647, -2.652, 23.218], [-6.639, -2.656, 25.722], [-4.624, -3.83, 27.417], [-6.637, -4.994, 28.718], [-6.601, -6.108, 18.8], [-3.321, -3.054, 18.85], [-0.035, 0.0, 18.854], [-6.355, -11.786, 18.768], [-3.055, -8.725, 18.829], [0.174, -5.651, 18.751], [-2.798, -14.416, 18.869], [0.421, -11.362, 18.747], [-2.423, -11.552, 18.06], [0.876, -8.478, 18.083], [-5.892, -8.918, 18.058], [-6.149, -3.249, 18.04], [1.164, -14.163, 18.05], [-5.63, -14.588, 18.052], [-2.672, -5.858, 18.05], [0.632, -2.781, 18.046], [-5.005, -6.004, 16.129], [-1.733, -2.952, 16.129], [-8.53, -3.388, 16.129], [-4.754, -11.673, 16.129], [-1.481, -8.621, 16.129], [-8.278, -9.057, 16.129], [-1.229, -14.289, 16.129], [2.043, -11.237, 16.129], [-0.97, -11.43, 15.301], [2.303, -8.378, 15.301], [-4.494, -8.814, 15.301], [-4.746, -3.146, 15.301], [2.555, -14.046, 15.301], [-4.242, -14.482, 15.301], [-1.222, -5.762, 15.301], [-8.018, -6.198, 15.301], [-3.466, -5.905, 13.272], [-0.193, -2.852, 13.272], [-6.99, -3.288, 13.272], [-3.214, -11.573, 13.272], [0.059, -8.521, 13.272], [-6.738, -8.957, 13.272], [0.31, -14.189, 13.272], [-6.486, -14.625, 13.272], [0.57, -11.33, 12.504], [-6.227, -11.766, 12.504], [-2.954, -8.714, 12.504], [-3.206, -3.046, 12.504], [-10.003, -3.482, 12.504], [-2.703, -14.383, 12.504], [0.318, -5.662, 12.504], [-6.479, -6.098, 12.504], [-1.926, -5.805, 10.422], [-8.723, -6.241, 10.422], [-5.45, -3.189, 10.422], [-1.674, -11.473, 10.422], [1.598, -8.421, 10.422], [-5.198, -8.857, 10.422], [1.85, -14.089, 10.422], [-4.947, -14.525, 10.422], [2.11, -11.231, 9.668], [-4.687, -11.667, 9.668], [-1.414, -8.614, 9.668], [-1.666, -2.946, 9.668], [-8.463, -3.382, 9.668], [-1.163, -14.283, 9.668], [-8.212, -9.05, 9.668], [-4.939, -5.998, 9.668], [-0.386, -5.705, 7.667], [-7.183, -6.141, 7.667], [-3.91, -3.089, 7.667], [-0.134, -11.373, 7.667], [-6.931, -11.809, 7.667], [-3.659, -8.757, 7.667], [3.39, -13.989, 7.667], [-3.407, -14.425, 7.667], [-6.42, -14.619, 7.0], [-3.147, -11.567, 7.0], [0.125, -8.515, 7.0], [-0.126, -2.846, 7.0], [-6.924, -3.282, 7.0], [0.377, -14.183, 7.0], [-6.672, -8.951, 7.0], [-3.399, -5.898, 7.0]]}, "structure_after_dft": {"cell_A": [[-10.07, -3.488, 0.0], [4.028, -13.953, 0.0], [0.0, 0.0, 35.724]], "symbols": ["Se", "In", "Se", "In", "Se", "Se", "In", "Se", "In", "Se", "Se", "In", "Se", "In", "Se", "Se", "In", "Se", "In", "Se", "Se", "In", "Se", "In", "Se", "Se", "In", "Se", "In", "Se", "Se", "In", "Se", "In", "Se", "Se", "In", "Se", "In", "Se", "Se", "In", "Se", "In", "Se", "Se", "In", "Se", "In", "Se", "Se", "In", "Se", "In", "Se", "Sn", "Sn", "Sn", "Sn", "Sn", "Sn", "Sn", "Sn", "Sn", "Sn", "Sn", "Sn", "Sn", "Sn", "Sn", "Sn", "Sn", "Sn", "Sn", "Sn", "Sn", "Sn", "Sn", "Sn", "Sn", "Sn", "Sn", "Sn", "Sn", "Sn", "Sn", "Sn", "Sn", "Sn", "Sn", "Sn", "Sn", "Sn", "Sn", "Sn", "Sn", "Sn", "Sn", "Sn", "Sn", "Sn", "Sn", "Sn", "Sn", "Sn", "Sn", "Sn", "Sn", "Sn", "Sn", "Sn", "Sn", "Sn", "Sn", "Sn", "Sn", "Sn", "Sn", "Sn", "Sn", "Sn", "Sn", "Sn", "Sn", "Sn", "Sn", "Sn", "Sn", "Sn", "Sn", "Sn", "Sn", "Sn", "Sn", "Sn"], "positions_A": [[-10.674, -18.947, 21.933], [-10.677, -16.622, 23.181], [-10.668, -16.619, 25.694], [-8.653, -17.785, 27.393], [-10.668, -18.938, 28.71], [-12.694, -15.451, 21.937], [-12.687, -13.13, 23.192], [-12.686, -13.127, 25.703], [-10.665, -14.292, 27.381], [-12.673, -15.458, 28.702], [-14.716, -11.968, 21.962], [-14.702, -9.644, 23.215], [-14.705, -9.645, 25.725], [-12.679, -10.804, 27.386], [-14.685, -11.967, 28.72], [-6.656, -18.961, 21.958], [-6.639, -16.63, 23.21], [-6.638, -16.628, 25.723], [-4.629, -17.782, 27.411], [-6.644, -18.947, 28.716], [-8.647, -15.458, 21.942], [-8.685, -13.14, 23.211], [-8.654, -13.136, 25.721], [-6.64, -14.301, 27.411], [-8.661, -15.461, 28.708], [-10.675, -11.978, 21.92], [-10.676, -9.662, 23.193], [-10.658, -9.646, 25.706], [-8.656, -10.807, 27.416], [-10.674, -11.972, 28.709], [-12.692, -8.495, 21.953], [-12.702, -6.164, 23.207], [-12.689, -6.164, 25.72], [-10.666, -7.316, 27.398], [-12.676, -8.485, 28.711], [-4.635, -15.457, 21.946], [-4.614, -13.143, 23.211], [-4.63, -13.131, 25.72], [-2.613, -14.295, 27.388], [-4.622, -15.455, 28.719], [-6.648, -11.964, 21.997], [-6.653, -9.625, 23.236], [-6.644, -9.649, 25.745], [-4.625, -10.806, 27.412], [-6.639, -11.974, 28.721], [-8.656, -8.487, 21.946], [-8.669, -6.163, 23.213], [-8.652, -6.159, 25.724], [-6.64, -7.322, 27.421], [-8.661, -8.479, 28.725], [-6.651, -4.984, 21.975], [-6.645, -2.645, 23.21], [-6.643, -2.664, 25.721], [-4.622, -3.827, 27.408], [-6.639, -4.989, 28.719], [-6.658, -6.111, 18.71], [-3.336, -3.064, 18.787], [-0.06, 0.023, 18.804], [-6.429, -11.788, 18.69], [-3.075, -8.738, 18.795], [0.11, -5.649, 18.691], [-2.814, -14.41, 18.845], [0.357, -11.365, 18.667], [-2.486, -11.556, 18.056], [0.798, -8.471, 18.095], [-5.924, -8.914, 18.065], [-6.19, -3.23, 18.053], [1.124, -14.166, 18.059], [-5.651, -14.576, 18.044], [-2.732, -5.873, 18.057], [0.562, -2.766, 18.06], [-5.005, -6.004, 16.142], [-1.733, -2.952, 16.142], [-8.53, -3.388, 16.142], [-4.754, -11.673, 16.142], [-1.481, -8.621, 16.142], [-8.278, -9.057, 16.142], [-1.229, -14.289, 16.142], [2.043, -11.237, 16.142], [-0.97, -11.43, 15.304], [2.303, -8.378, 15.304], [-4.494, -8.814, 15.304], [-4.746, -3.146, 15.304], [2.555, -14.046, 15.304], [-4.242, -14.482, 15.304], [-1.222, -5.762, 15.304], [-8.018, -6.198, 15.304], [-3.466, -5.905, 13.233], [-0.193, -2.852, 13.233], [-6.99, -3.288, 13.233], [-3.214, -11.573, 13.233], [0.059, -8.521, 13.233], [-6.738, -8.957, 13.233], [0.31, -14.189, 13.233], [-6.486, -14.625, 13.233], [0.57, -11.33, 12.542], [-6.227, -11.766, 12.542], [-2.954, -8.714, 12.542], [-3.206, -3.046, 12.542], [-10.003, -3.482, 12.542], [-2.703, -14.383, 12.542], [0.318, -5.662, 12.542], [-6.479, -6.098, 12.542], [-1.926, -5.805, 10.479], [-8.723, -6.241, 10.479], [-5.45, -3.189, 10.479], [-1.674, -11.473, 10.479], [1.598, -8.421, 10.479], [-5.198, -8.857, 10.479], [1.85, -14.089, 10.479], [-4.947, -14.525, 10.479], [2.11, -11.231, 9.651], [-4.687, -11.667, 9.651], [-1.414, -8.614, 9.651], [-1.666, -2.946, 9.651], [-8.463, -3.382, 9.651], [-1.163, -14.283, 9.651], [-8.212, -9.05, 9.651], [-4.939, -5.998, 9.651], [-0.386, -5.705, 7.693], [-7.183, -6.141, 7.693], [-3.91, -3.089, 7.693], [-0.134, -11.373, 7.693], [-6.931, -11.809, 7.693], [-3.659, -8.757, 7.693], [3.39, -13.989, 7.693], [-3.407, -14.425, 7.693], [-6.42, -14.619, 7.025], [-3.147, -11.567, 7.025], [0.125, -8.515, 7.025], [-0.126, -2.846, 7.025], [-6.924, -3.282, 7.025], [0.377, -14.183, 7.025], [-6.672, -8.951, 7.025], [-3.399, -5.898, 7.025]]}}], "notes_on_the_results": {"notes": ["the sheet is polar, so its ionisation energy and affinity are those of the side that faces the contact; on the free sheet's far side the vacuum level differs from that side's by +1.36 eV, in r²SCAN"]}, "run_times": ["starting structure from the learned potential PET-MAD, 2 runs (119 to 135 atoms): 35 to 39 s each on 16 vCPUs (AMD EPYC).", "r²SCAN+rVV10 relaxation in our DFT code, 2 runs (119 to 135 atoms): 521 to 918 s each on 60 vCPUs (AMD EPYC, Intel Xeon).", "r²SCAN+rVV10 single point in our DFT code, 2 runs (119 to 135 atoms): 291 to 352 s each on 60 vCPUs (AMD EPYC, Intel Xeon).", "r²SCAN+rVV10 single points on the whole and its two parts in our DFT code, 2 runs (119 to 135 atoms): 514 to 530 s each on 60 vCPUs (Intel Xeon)."]}